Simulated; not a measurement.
{"formula": "BiMn2O2(AsO4)", "space_group": "Pnma", "property": "orbital make-up of the electronic states", "method": {"name": "r²SCAN+U (U = 1.7 eV on Mn), with Löwdin's projections of the states", "program": "our DFT code", "known_error": "In our tests on eleven compounds of Cr to Ni, VASP's U, which acts on other orbitals than our DFT code's, gave the d states 1 to 9 points more of the valence edge, in one made the lowest empty state another band's, and moved the d states' centre up by up to 0.4 eV and the anion's p down by up to 0.6 in the five where those were compared, while another choice of orbitals often changes a share by 10 to 60% of itself."}, "notes": ["Our DFT code projects the states on free atoms' orbitals, made orthogonal by Löwdin's method, and our own script averages over energy, so counts and shares are approximate.", "A shell's centre is the mean energy of the middle 80% of its filled states, over all its element's atoms, and its marks are the means around their 10% and 90% points. Its count includes its share of the bonds, so a formally empty shell has one too.", "What a shell has below the lowest energy that is counted, as in the 2s bands of N, O and F, is left out, so its count can be short.", "Energies are from the valence-band top, and states are counted down to −12 eV, or −17 for Bi 6s and As 4s. A shell may have gaps between its marks, so its centre is a mean and needn't be a level. Weight in a distant band can pull a mark far out, and the centre too.", "The U lowers the filled states of the shell that it acts on and raises the empty ones, so these figures depend on its size.", "The shares of the highest filled and the lowest empty state are means over any states that are degenerate with them. Those within 0.3 eV can differ, since a flatter band nearby can outweigh that state.", "The rest of the states lies in shells that aren't named, such as most elements' outer s, or in no orbital, as between the atoms. Most metals' empty p shells aren't projected on, so their neighbours' counts and shares take in part of that weight.", "These states are calculated without spin–orbit coupling, which would split Bi 6p.", "The remaining notes are on the crystal's structure and ground state.", "In our tests on oxides, the gap in r²SCAN with a U missed measured ones by 0.5 eV on average, and was about as often too wide as too narrow.", "With spin–orbit coupling a gap in r²SCAN+U is usually too narrow, so it needn't be nearer the real one than the gap without.", "r²SCAN+U can choose the wrong magnetic order, or give one to a crystal that really has none."], "caution": "The crystal's structure or ground state is in some doubt; see the notes after the results.", "structure": {"cell": {"a": 12.355, "b": 5.5, "c": 8.226}, "sites": [["Bi", "4c", 0.0911, 0.25, 0.0165], ["Mn", "4c", 0.3984, 0.25, 0.1929], ["Mn", "4c", 0.4084, 0.25, 0.7926], ["As", "4c", 0.1975, 0.25, 0.4659], ["O", "4c", 0.2373, 0.25, 0.2694], ["O", "4c", 0.306, 0.25, 0.5881], ["O", "8d", 0.0074, 0.5041, 0.8349], ["O", "8d", 0.1212, 0.503, 0.4923]], "relaxed_in": "r²SCAN+U (U = 1.7 eV on Mn)", "starting_structure": "a calculated one from the Materials Cloud three-dimensional crystals database, as copied in the data set Massive Atomic Diversity"}, "values": {"filled_shells": {"Bi 6s": {"electrons_per_atom": 1.7, "centre_eV": -9.34, "lower_mark_eV": -11.0, "upper_mark_eV": -2.5}, "Bi 6p": {"electrons_per_atom": 1.4, "centre_eV": -4.34, "lower_mark_eV": -6.1, "upper_mark_eV": -1.7}, "Mn 3d": {"electrons_per_atom": 5.2, "centre_eV": -2.68, "lower_mark_eV": -5.1, "upper_mark_eV": -0.8}, "As 4s": {"electrons_per_atom": 0.5, "centre_eV": -10.08, "lower_mark_eV": -10.3, "upper_mark_eV": -8.4}, "As 4p": {"electrons_per_atom": 1.2, "centre_eV": -6.41, "lower_mark_eV": -7.1, "upper_mark_eV": -3.7}, "O 2p": {"electrons_per_atom": 5.1, "centre_eV": -3.99, "lower_mark_eV": -7.2, "upper_mark_eV": -1.8}}, "shares_within_0.3_eV_of_the_valence_band_top_percent": {"Mn 3d": 50, "O 2p": 46, "Bi 6p": 1, "the rest": 3}, "shares_within_0.3_eV_of_the_conduction_band_bottom_percent": {"Bi 6p": 46, "O 2p": 11, "As 4s": 5, "Mn 3d": 3, "Bi 6s": 2, "As 4p": 1, "the rest": 32}, "shares_of_the_highest_filled_state_percent": {"O 2p": 50, "Mn 3d": 47, "the rest": 3}, "shares_of_the_lowest_empty_state_percent": {"Bi 6p": 46, "O 2p": 10, "As 4s": 5, "Mn 3d": 3, "Bi 6s": 2, "As 4p": 1, "the rest": 33}}, "ground_state": {"method": "r²SCAN+U", "program": "our DFT code", "energy_above_hull_meV_per_atom": 4, "magnetic_order": "antiferromagnetic"}, "notes_on_the_results": {"notes": ["The remaining notes are on the crystal's structure and ground state.", "The ground state's band edges weren't searched for again with spin–orbit coupling, so its gap with that may be too wide."]}, "run_times": {"this_property": ["Our DFT code, r²SCAN+U single point with density of states (40 atoms, 45 k-points, 350-point k-mesh for the density of states, spin-polarised): 4.8 min on 16 vCPUs (AMD EPYC)."]}}